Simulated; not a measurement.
{"formula": "SrNi2O4", "space_group": "P2_1/m", "property": "refractive index and optical absorption", "method": {"name": "r²SCAN+U by independent particles, moved to HSE06's gap, without excitons, local fields, phonons or spin–orbit coupling", "program": "dft", "known_error": "We have no test on magnets, and in our tests on 54 other crystals with direct gaps over 1.2 eV, it missed the refractive index measured below the gap by 3% on average."}, "notes": ["HSE06 can hold up moments and open a false gap in a compound that is really a metal, as many with one d electron or a mixed valence are.", "The onsets share the error of HSE06's gap. In our tests on 44 magnetic insulators of 3d metals, HSE06 missed the measured gap, mostly an edge of absorption, by 0.7 eV on average, and was usually too wide.", "The remaining notes are on the crystal's structure and ground state.", "In our tests on oxides, the gap in r²SCAN with a U missed measured ones by 0.5 eV on average, and was about as often too wide as too narrow.", "r²SCAN+U can choose the wrong magnetic order, or give one to a crystal that really has none.", "With a U, an order of the d orbitals can distort a crystal far more than it really does."], "caution": "Some of these results are doubtful; see the notes after them.", "values": {"refractive_index_at_long_wavelengths": 2.3, "electronic_permittivity": 5.31, "refractive_index_at_589_nm": 2.55, "refractive_index_at_589_nm_by_polarisation": {"along b": 2.29, "at 18° from c": 2.65, "at 18° from a": 2.69}, "birefringence_at_long_wavelengths": 0.285, "birefringence_at_589_nm": 0.402, "abbe_number": null, "onset_of_direct_absorption_at_1_per_μm_eV": 2.36, "onset_above_band_gap_eV": 0.33, "onset_of_direct_absorption_at_10_per_μm_eV": 2.82, "direct_absorption_at_589_nm_per_μm": 0, "efficiency_of_an_ideal_solar_cell_0.5_μm_thick_by_direct_absorption_percent": 13.7}, "structure": {"cell": {"a": 4.979, "b": 11.416, "c": 5.923, "beta": 90.42}, "sites": [["Sr", "2e", 0.1245, 0.25, 0.2922], ["Sr", "2e", 0.5392, 0.25, 0.8], ["Ni", "2a", 0, 0, 0], ["Ni", "2c", 0, 0, 0.5], ["Ni", "4f", 0.4991, 0.0062, 0.2523], ["O", "4f", 0.1782, 0.5829, 0.2769], ["O", "4f", 0.1824, 0.5906, 0.7809], ["O", "4f", 0.3199, 0.0949, 0.0288], ["O", "4f", 0.3239, 0.0925, 0.5338]], "relaxed_in": "r²SCAN+U (U = 2.4 eV on Ni)", "starting_structure": "a guess, made by putting other elements into a known structure and scaling its cell"}, "ground_state": {"method": "r²SCAN+U", "program": "dft", "energy_above_hull_meV_per_atom": 57, "magnetic_order": "ferromagnetic", "kind_of_order_is_decided_in_this_method": false}, "notes_on_the_results": {"notes": ["Every transition is moved up by 1.52 eV, which makes the least direct gap 2.17 eV, as in HSE06. The band gap in HSE06 is 2.03 eV, and without phonons nothing is absorbed between the two.", "The transition across r²SCAN+U's least direct gap, at Γ, is forbidden or nearly so: its Kane energy 2|p|²/m is under 0.01 eV. The first transition at that point whose mean Kane energy is 1 eV or more lies 2.27 eV higher.", "The polarisations' onsets lie close together: their spread, from where one reaches 1 per μm to where all do, is 0.07 eV.", "Up to 9 eV, the mean ε₂, smoothed, has peaks of 2.4 at 3.0 eV, 5.8 at 4.3 eV, 6.7 at 5.2 eV and 3.5 at 7.2 eV.", "The mean index rises by 0.2010 from 656 to 486 nm, for an Abbe number of 7.7, which doesn't count, since the crystal absorbs at or near those wavelengths.", "Sunlight (AM1.5G) offers 13.8 mA/cm² above the band gap of 2.03 eV, of which a film 500 nm thick on a mirror, with no reflection at its front, absorbs 8.6 by direct transitions. With only the radiative loss of a perfect absorber with that gap, a film's efficiency would be 13.7%. That is as uncertain as the absorption near the edge.", "The shift exceeds the gap that it corrects, so the strength of the absorption near the edge is uncertain. Where that absorption is strong, the index is uncertain too, even at long wavelengths. In a magnet one shift for all transitions is crude, and those within an ion's own shell, which colour many such crystals, are missing.", "The remaining notes are on the crystal's structure and ground state.", "The crystal's relaxation began in space group Pmmn with 28 atoms in the primitive cell, and didn't keep that symmetry.", "The magnetic order is undecided, since the lowest states are too close to rank with confidence.", "The gap depends on the order: in r²SCAN+U and on the same k-points, another state, with opposed spins and no net moment, has a gap that is 0.11 eV wider."]}, "run_times": {"this_property": ["HSE06 single point with band energies (28 atoms, 24 k-points, bands at 7 k-points, spin-polarised): 2.5 min on 16 vCPUs (AMD EPYC).", "r²SCAN+U single point with independent-particle optics, 2 runs (28 atoms, 288 k-points, spin-polarised): 4.1 min (1 k-point for the optics, 95 empty bands) and 78 min (137 empty bands) on 16 vCPUs (AMD EPYC).", "Together these used 23 vCPU-hours."]}}